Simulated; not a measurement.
{"formula": "Hf2PdCu3", "space_group": "P4mm", "property": "magnetic ordering temperature, exchange couplings and magnons", "method": {"name": "r²SCAN linear response, with a classical Monte Carlo", "program": "The DFT code and UppASD 6.0.2"}, "notes": ["The spins are turned slightly, with all the electrons free to relax, and the energy is mapped on E = −Σ J e·e over pairs of unit vectors, so a positive J favours parallel spins.", "The model leaves out anisotropy, which can hold a collinear order against a small gain.", "The Curie–Weiss temperature is much rougher than an ordering temperature, and can have the wrong sign where couplings compete.", "A coupling's neighbours are the number of such pairs that an atom of its first site has, on average.", "An element's sites are numbered as they come in the structure.", "The values leave out spin–orbit coupling."], "caution": "Some of these results are doubtful; see the notes after them.", "values": {"curie_temperature_K": null, "mean_field_temperature_K": null, "curie_weiss_temperature_K": 49, "model_keeps_the_order": false, "magnon_bandwidth_meV": null, "mean_spins_with_what_they_induce_μB": {"Hf1": 0.21}, "chief_couplings": [{"pair": "Hf1–Hf1", "distance_Å": 3.34, "neighbours": 4, "J_meV": 2.33}, {"pair": "Hf1–Hf1", "distance_Å": 4.72, "neighbours": 4, "J_meV": 0.79}, {"pair": "Hf1–Hf1", "distance_Å": 6.68, "neighbours": 4, "J_meV": 0.21}, {"pair": "Hf1–Hf1", "distance_Å": 7.47, "neighbours": 8, "J_meV": 0.04}, {"pair": "Hf1–Hf1", "distance_Å": 8.94, "neighbours": 8, "J_meV": -0.03}]}, "structure": {"cell": {"a": 3.338, "c": 8.297}, "sites": [["Hf", "1a", 0, 0, 0], ["Hf", "1b", 0.5, 0.5, 0.4961], ["Pd", "1a", 0, 0, 0.667], ["Cu", "1a", 0, 0, 0.3217], ["Cu", "1b", 0.5, 0.5, 0.1719], ["Cu", "1b", 0.5, 0.5, 0.8353]], "relaxed_in": "r²SCAN", "starting_structure": "a calculated one from the Open Quantum Materials Database"}, "ground_state": {"method": "r²SCAN", "program": "dft", "energy_above_hull_meV_per_atom": 26, "magnetic_order": "ferromagnetic", "kind_of_order_is_decided_in_this_method": false}, "notes_on_the_results": {"notes": ["No d or f shell in it has a moment of over 0.25 μB, so the model takes the atoms with the largest moments for its spins. Such moments needn't act as rigid spins, so its temperatures may be far off.", "In this calculation it is a metal.", "All of one atom's couplings add up to: Hf1 +12.6 meV. The model fades them out between 12 and 24 Å, and each sum is of the faded ones, though the chief couplings are given whole.", "Cooled in UppASD, the model ends in another collinear order, 0.33 meV per spin below this order. That gain is 5.0% of the cooled state's energy. In that state the Hf1–Hf1 pairs at 8.94 Å that are parallel in this order have a mean cosine of −1.00, and the Hf1–Hf1 pairs at 11.16 Å that are parallel in this order have a mean cosine of −1.00.", "In a classical Monte Carlo (UppASD) the cooled state orders at 31 K, against 51 K in mean field. Since that state isn't the collinear order that was calculated, neither of its temperatures is given as a value. Moments this small change their size as they turn, which the model leaves out, so the temperatures may be wrong by a factor of two or more.", "The response is on a k-mesh of 972 points, with a smearing of 0.1 eV.", "A metal's distant couplings converge slowly. In our test on 142 metals of up to 16 atoms, by the force theorem, a k-mesh 1.5 times as fine, with the couplings faded out by 36 Å, changed the mean-field temperature by a median 1%. It changed those stiffnesses and magnon speeds that we would give as values by a median 3%, and one in ten by over 14%, and it reversed the order's stability against small turns in 9 of the metals.", "The remaining notes are on the crystal's structure and ground state.", "The magnetic order is undecided, since a rougher run with opposed spins, which are slight within the atomic spheres, ended near or below parallel spins and wasn't followed up. DFT often gives a metal weak moments that the real one lacks, so this one's may not be real."]}, "run_times": {"this_property": ["r²SCAN single point (6 atoms, 144 k-points, spin-polarised, light settings): 9 s on 4 vCPUs (AMD EPYC).", "r²SCAN single point with exchange couplings (6 atoms, 972 k-points, spin-polarised): 4.9 min on 8 vCPUs (Intel Xeon).", "UppASD, classical Heisenberg Monte Carlo temperature scan with the model's ground state (1 spin and 314 couplings per cell, supercells of some thousands of spins): 8.3 min on 2 vCPUs (AMD EPYC).", "Together these used 57 vCPU-minutes."]}}